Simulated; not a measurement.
{"formula": "C6H12O4·H2O", "space_group": "C2", "property": "relaxed structure and formation energy", "method": {"name": "r²SCAN+rVV10", "program": "dft", "known_error": "On molecular and organic crystals with hydrogen in our tests, none with a Hubbard U, it put 14 formation energies 0.1 eV per atom below their measured enthalpies, and made volumes 5% too small, on average. Its competing phases and elements may have used any of our builds. Put on one zero, their energies agreed within 0.13 meV per atom in nine of ten, but about one magnetic run in fifty ended in another state."}, "notes": ["The hull is built from a list of measured and predicted phases of these elements, in the same method. Most of those were relaxed by a learned potential and then loosely by DFT, which in a few left the potential's cell as it was.", "The formation energy leaves out zero-point energy, which matters with so much hydrogen.", "The cohesive energy is relative to free atoms, and not to free molecules.", "An organic compound can lie far above the hull and still keep, since its bonds change only over high barriers.", "A label such as C1 counts that element's sites, in the structure's order.", "The formation energy is relative to graphite, H₂ molecules and O₂ molecules.", "In a crystal of molecules, the gap in r²SCAN+rVV10 was typically 35 to 45% narrower than by G₀W₀ in our tests."], "caution": "Some of these results are doubtful; see the notes after them.", "values": {"formation_energy_eV_per_atom": -0.569, "energy_above_hull_meV_per_atom": 123, "cohesive_energy_eV_per_atom": 4.3, "band_gap_eV": 6.18, "gap_is_direct": false, "least_direct_gap_eV": 6.49, "density_g_per_cm3": 1.48, "volume_Å3_per_atom": 7.45, "magnetic_order": "none", "dimensions_of_bonding": 0, "is_polar": true, "nearest_neighbours_Å": {"H–O": 0.99, "C–H": 1.09}, "neighbours": {"C1 and C2": "1 H at 1.10 Å, 1 O at 1.43 Å and 2 C at 1.51 to 1.53 Å", "C3": "2 H at 1.09 Å (108° apart) and 2 C at 1.52 and 1.53 Å (C–C–C 113°)", "H1, H2 and H6": "1 O at 0.99 Å, facing 1 O at 1.68 to 1.71 Å (O–H···O 171 to 173°)", "H3, H4, H5 and H7": "1 C at 1.09 to 1.10 Å", "O1": "2 H at 0.99 Å (109° apart)", "O2 and O3": "1 H at 0.99 Å and 1 C at 1.43 Å"}, "lowest_mixture_of_other_formulas": [{"formula": "H2O", "space_group": "R-3", "share_of_atoms": 0.6, "formation_energy_eV_per_atom": -1.067, "structure_is_from": "the Materials Project"}, {"formula": "CH4", "space_group": "I-43m", "share_of_atoms": 0.2, "formation_energy_eV_per_atom": -0.258, "structure_is_from": "the Materials Project"}, {"formula": "C", "share_of_atoms": 0.2}], "energy_above_that_mixture_meV_per_atom": 123}, "measured": ["Measured at an unlisted temperature: a = 10.675 Å, b = 7.350 Å, c = 5.197 Å and β = 103.88° (Acta Crystallographica C, 2005; COD 2014866). The relaxed volume is 6.0% smaller. In the measured cell, the relaxed fractional coordinates put every atom but H within 0.08 Å of its measured place, and every H within 0.24 Å. A measured place of H is often rough, above all where it was found with X-rays, which hardly see H and put it too near the atom that it is bonded to.", "Measured: volume 7.92 Å³/atom (296 K, diffraction)."], "structure": {"cell": {"a": 10.473, "b": 7.233, "c": 5.047, "beta": 103.13}, "sites": [["C", "4c", 0.0741, 0, 0.524], ["C", "4c", 0.0752, 0.6498, 0.5314], ["C", "4c", 0.1305, 0.8257, 0.6772], ["H", "4c", 0.0443, 0.2661, 0.8891], ["H", "4c", 0.0813, 0.5245, 0.1862], ["H", "4c", 0.1001, 0.0055, 0.3246], ["H", "4c", 0.1112, 0.5292, 0.6589], ["H", "4c", 0.1079, 0.8271, 0.8784], ["H", "4c", 0.22, 0.1596, 0.7018], ["H", "4c", 0.2373, 0.8252, 0.7072], ["O", "2a", 0, 0.3455, 0], ["O", "4c", 0.1181, 0.638, 0.2825], ["O", "4c", 0.1236, 0.1614, 0.6754]], "relaxed_in": "r²SCAN+rVV10", "before_relaxation": {"source": "a measured one from the Crystallography Open Database", "space_group": "C2", "cell": {"a": 10.675, "b": 7.35, "c": 5.197, "beta": 103.88}, "sites": [["C", "4c", 0.0733, 0, 0.5281], ["C", "4c", 0.0742, 0.6549, 0.5354], ["C", "4c", 0.1276, 0.828, 0.6788], ["H", "4c", 0.038, 0.2853, 0.917], ["H", "4c", 0.0874, 0.5532, 0.212], ["H", "4c", 0.0994, 0.0039, 0.3598], ["H", "4c", 0.106, 0.5499, 0.6486], ["H", "4c", 0.1079, 0.8296, 0.8515], ["H", "4c", 0.1987, 0.1661, 0.6982], ["H", "4c", 0.2208, 0.8282, 0.7064], ["O", "2a", 0, 0.3494, 0], ["O", "4c", 0.1191, 0.643, 0.2968], ["O", "4c", 0.1204, 0.1589, 0.679]]}}, "notes_on_the_results": {"notes": ["DFT reaches this structure both by itself and after a learned potential has taken the relaxation's first steps. No distortion of lower symmetry was looked for, except any that an order of spins or orbitals brings, so the crystal may be unstable against one.", "Its volume ends 6% smaller than in the measured structure from which it began. The calculation leaves out thermal and zero-point expansion.", "The strongest bonds, judged by their lengths, form separate C₆H₁₂O₄ and H₂O groups, and the shortest contact between those is H–O at 1.68 Å. Between atoms other than H it is O–O at 2.66 Å.", "Learned potentials relaxed some other structures of this formula and put them higher, and DFT didn't calculate them, so one may still be lower. The nearest is in space group P2_1, and is estimated to lie about 30 meV per atom higher.", "The relaxed crystal is itself among the listed phases, and the Materials Project or the COD lists a sample in its space group.", "No moments survive from a start with parallel spins.", "The band gap is indirect, from the zone-boundary point k = (1, 0, −0.5) to a point near k = (0.17, 0.03, −0.14). The least direct gap lies at a point near k = (0.17, 0.01, −0.18). Here k is in the reciprocal axes of the conventional cell."]}, "run_times": {"relaxation_and_ground_state": ["The learned potential PET-MAD, first guess at the structure, which DFT may not use (25 atoms): 21 s on 4 vCPUs (AMD EPYC).", "r²SCAN+rVV10 single point (25 atoms, 54 k-points, spin-polarised): 15 s on 4 vCPUs (Intel Xeon 6975P-C).", "r²SCAN+rVV10 single point (25 atoms, 54 k-points, spin-polarised): 3 s on one H100 GPU.", "r²SCAN+rVV10 relaxation (25 atoms, 54 k-points, 11 steps): 5 s on one H100 GPU.", "r²SCAN+rVV10 relaxation (25 atoms, 30 k-points, 10 steps): 12 s on 4 vCPUs (AMD EPYC 9R45).", "r²SCAN+rVV10 relaxation, 2 runs (25 atoms): 8 s (216 k-points, 2 steps) and 9 s (32 k-points, 9 steps) on 16 vCPUs (AMD EPYC).", "r²SCAN+rVV10 single point with band energies (25 atoms, 60 k-points, bands at 115 k-points): 3 s on one H100 GPU.", "r²SCAN+rVV10 single point with band energies, 2 runs (25 atoms, 60 k-points): 7 s (bands at 15 k-points) and 12 s (bands at 36 k-points) on 4 vCPUs (AMD EPYC).", "Together these used 9.0 vCPU-minutes and 11 s of an H100."]}}